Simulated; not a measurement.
{"formula": "Si2ON2", "space_group": "Cmc2_1", "property": "a dopant's or impurity's charge states, levels and formation energy", "of": {"defect": "interstitial Ag"}, "series": ["Guests between the atoms in Si2ON2 (Cmc2_1)", "Ag between the atoms in different crystals"], "results": {"r²SCAN": {"method": {"name": "r²SCAN supercell at one k-point, searched from several starting structures in PBEsol, corrected for its size, and set against HSE06's band edges, with the energies of the states that are stable or nearly so from a larger supercell of 160 atoms", "program": "VASP 6.6.1 for the supercells and the alignment of the band edges, and our DFT code for the host's permittivities, gap in HSE06 and competing phases, with our own scripts for the search, the relaxations and the size correction", "known_error": "As it's run here, against 10 measured levels of interstitials (all in Si or Ge), this method was 0.08 eV off on average, or 7% of the gap (18% at worst), where guessing mid-gap is 27% off. Any that it didn't find in the gap (2) count as at its edge. That passed our mark. As it's run here, against 33 measured levels of 4d and 5d metals on a site (21 in Si or Ge), this method was 0.18 eV off on average, or 14% of the gap (35% at worst), and mostly too high, where guessing mid-gap is 26% off. Any that it didn't find in the gap (5) count as at its edge. That passed our mark. The tests of the method as it's run here weren't blind: the calculation, and our rules for which values count, were refined after results on those cases had been seen, though nothing was fitted to them. Formation energies were checked only for 8 interstitial 3d metals in Si, and were 0.43 eV (16%) from measured ones on average, and mostly too low.", "formation_energies": "They are VASP's, all lowered by 0.04 eV, which is our DFT code's difference from it on single points at a charge of +1, each with its own elements. That is because VASP's PAW files here are lighter."}, "values": {"host_band_gap_in_HSE06_eV": 6.62, "stable_charges": [1, -1], "further_charges_may_be_stable": true, "transition_levels": [{"charges": "+1/-1", "above_valence_band_eV": 4.96, "below_conduction_band_eV": 1.65}], "formation_energy_with_fermi_level_at_valence_band_top_eV": {"+1": -0.8, "0": 4.18, "-1": 9.12}, "formation_energy_with_fermi_level_in_mid_gap_eV": 2.51, "growth_for_these_energies": {"favours_the_defect": "most", "chemical_potentials_from_elements_at_0_K_eV": {"Ag": 0.0}, "in_equilibrium_with": ["elemental Ag"]}, "capture_of_a_carrier": {"charge_before": -1, "captures": "hole", "zero_phonon_line_eV": 4.95, "relaxation_energy_eV": 1.81, "mean_phonon_energy_meV": null, "huang_rhys_factor": null, "classical_barrier_to_nonradiative_capture_eV": null, "emission_peak_if_radiative_eV": 3.14, "emission_width_at_300_K_eV": null}}, "bader_charges": {"method": "Bader's partition of r²SCAN's density in our DFT code, on VASP's structures and spins, in units of e. They are usually much smaller than formal charges.", "by_the_cell's_charge": {"+1": {"guest": 0.62, "nearest_neighbours": [{"element": "O", "count": 3, "mean_charge": -1.67, "in_the_perfect_crystal": -1.7}, {"element": "N", "count": 2, "mean_charge": -2.35, "in_the_perfect_crystal": -2.41}]}, "−1": {"guest": -0.3, "nearest_neighbours": [{"element": "Si", "count": 2, "mean_charge": 2.97, "in_the_perfect_crystal": 3.26}, {"element": "O", "count": 1, "mean_charge": -1.68, "in_the_perfect_crystal": -1.7}, {"element": "N", "count": 3, "mean_charge": -2.4, "in_the_perfect_crystal": -2.41}]}, "−3": {"guest": -0.29, "nearest_neighbours": [{"element": "Si", "count": 4, "mean_charge": 2.7, "in_the_perfect_crystal": 3.26}, {"element": "O", "count": 2, "mean_charge": -1.71, "in_the_perfect_crystal": -1.7}, {"element": "N", "count": 6, "mean_charge": -2.4, "in_the_perfect_crystal": -2.41}]}}}, "second_code": {"method": "Our DFT code repeated the stable states in r²SCAN as single points on VASP's structures and spins, with its own PAW files and its own energies of the elements. It then searched each for a lower electronic state, with the spin free and the atoms held. The structures, the band edges, any change in a larger supercell and any hydrogen-like estimate are taken from the first calculation, so those aren't checked.", "levels_above_valence_band": {"(+1/−1)": {"VASP_eV": 4.96, "dft_eV": 4.97, "difference_as_percent_of_the_gap": 0.2}}, "formation_energy_from_the_elements_in_mid_gap": {"VASP_eV": 2.55, "dft_eV": 2.51, "difference_as_percent": -1.5}, "search_by_charge": {"+1": "It found no state more than 0.05 eV lower.", "−1": "It found no state more than 0.05 eV lower.", "−3": "It found no state more than 0.05 eV lower."}}, "g0w0": {"method": "Our DFT code ran G₀W₀ from r²SCAN, without spin–orbit coupling, on the host's own cell, with a k-mesh of 3×3×3, and on the defect's closed shells, with the supercell's 80 sites and one k-point. A closed shell's quasiparticle gives the level with the atoms held, and our own code corrects that for the cell's size, taking its charge as a point. VASP's energy of the relaxation that follows is added where an electron leaves, and subtracted where one arrives. A level that takes several electrons at once is the mean of its steps. These levels weren't converged in the cell's size or checked against measurements, and a d or f level can depend strongly on the functional from which G₀W₀ starts.", "host's_gap_eV": 7.62, "levels": {"(+1/−1)": {"r²SCAN's_level_as_percent_of_HSE06's_gap": 75, "G₀W₀'s_level_above_its_valence_band_eV": 5.5, "as_percent_of_its_gap": 72, "steps": [{"from_charge": 1, "to_charge": 0, "G₀W₀'s_level_with_the_atoms_held_eV": 6.47, "r²SCAN's_relaxation_energy_eV": 0.9, "change_in_a_larger_supercell_eV": 0.01}, {"from_charge": -1, "to_charge": 0, "G₀W₀'s_level_with_the_atoms_held_eV": 3.56, "r²SCAN's_relaxation_energy_eV": 1.81, "change_in_a_larger_supercell_eV": 0.06}]}}}}, "HSE06": {"method": {"name": "HSE06 supercell at one k-point, with the atoms relaxed from where r²SCAN left them after a search in PBEsol, and corrected for its size, with r²SCAN's changes of energy in a larger supercell of 160 atoms", "program": "Our DFT code, after the semilocal runs in VASP 6.6.1, with our own scripts for the search, the relaxations and the size correction", "known_error": "As it's run here, against 9 measured levels of interstitials (all in Si or Ge), this method was 0.13 eV off on average, or 12% of the gap (28% at worst), where guessing mid-gap is 26% off. Any that it didn't find in the gap (2) count as at its edge. That missed our pass mark, since it lacked over a fifth of the levels. It gave no value for 1 more. As it's run here, against 33 measured levels of 4d and 5d metals on a site (21 in Si or Ge), this method was 0.12 eV off on average, or 10% of the gap (32% at worst), and mostly too high, where guessing mid-gap is 26% off. Any that it didn't find in the gap (6) count as at its edge. That passed our mark. The tests of the method as it's run here weren't blind: the calculation, and our rules for which values count, were refined after results on those cases had been seen, though nothing was fitted to them."}, "values": {"host_band_gap_eV": 6.6, "stable_charges": [1, -1], "further_charges_may_be_stable": true, "transition_levels": [{"charges": "+1/-1", "above_valence_band_eV": 4.97, "below_conduction_band_eV": 1.63}]}}, "DD-RSH-CAM": {"method": {"name": "DD-RSH-CAM supercell at one k-point, with the atoms relaxed from where r²SCAN left them after a search in PBEsol, and corrected for its size, with r²SCAN's changes of energy in a larger supercell of 160 atoms", "program": "Our DFT code, after the semilocal runs in VASP 6.6.1, with our own scripts for the search, the relaxations and the size correction", "known_error": "As it's run here, against 9 measured levels of interstitials (all in Si or Ge), this method was 0.23 eV off on average, or 20% of the gap (54% at worst), and mostly too high, where guessing mid-gap is 26% off. Any that it didn't find in the gap (2) count as at its edge. That missed our pass mark, since it lacked over a fifth of the levels. It gave no value for 1 more. As it's run here, against 31 measured levels of 4d and 5d metals on a site (21 in Si or Ge), this method was 0.17 eV off on average, or 13% of the gap (32% at worst), and mostly too high, where guessing mid-gap is 25% off. Any that it didn't find in the gap (6) count as at its edge. That passed our mark. It gave no value for 2 more. The tests of the method as it's run here weren't blind: the calculation, and our rules for which values count, were refined after results on those cases had been seen, though nothing was fitted to them."}, "values": {"host_band_gap_eV": 8.13, "stable_charges": [1, 0, -1], "further_charges_may_be_stable": true, "transition_levels": [{"charges": "+1/0", "above_valence_band_eV": 6.14, "below_conduction_band_eV": 1.99}, {"charges": "0/-1", "above_valence_band_eV": 6.39, "below_conduction_band_eV": 1.74}], "capture_of_a_carrier": {"charge_before": 0, "captures": "hole", "zero_phonon_line_eV": 6.14, "relaxation_energy_eV": 1.07, "mean_phonon_energy_meV": 72, "huang_rhys_factor": 14.8, "classical_barrier_to_nonradiative_capture_eV": 6.02, "emission_peak_if_radiative_eV": 5.07, "emission_width_at_300_K_eV": 0.7}}}}, "agreement": "The functionals r²SCAN, HSE06 and DD-RSH-CAM agree that this defect can turn positive (a donor level) or negative (an acceptor level), but not on its charges: in r²SCAN and HSE06 it is stable at a charge of +1 and −1; in DD-RSH-CAM at +1, 0 and −1. A level counts here however deep it is, and needn't dope the crystal. Further charges may be stable in each. The one level that can be compared is (+1/−1): r²SCAN and HSE06 put it 75% and 75% of the way up their gaps, and differ by under 1% of the gap. These results aren't independent: the hybrids start from r²SCAN's structures and spins, or from each other's, and try no other charge, and r²SCAN takes HSE06's band edges.", "formation_energy_from_the_elements_in_mid_gap": {"about": "The guest comes from its element at 0 K, and any atom that it replaces returns to its own, so no compound limits their chemical potentials. The Fermi level is in the middle of HSE06's gap, and each method has its own lowest charge there. The elements have r²SCAN's structures and magnetic orders in each method, but for weak moments and moves worth under 0.05 eV, and any change that r²SCAN found in a larger supercell is added in each. Unless it's noted otherwise, the r²SCAN and rev-vdW-DF2 values are VASP's, shifted by our DFT code's difference from it on single points in r²SCAN. The HSE06 value comes from the same code and supercells as its levels, with no dispersion forces. The rev-vdW-DF2 value comes from single points in VASP on r²SCAN's structures and spins, at each charge within 0.5 eV of the lowest in r²SCAN. HSE06's and rev-vdW-DF2's formation energies haven't been checked against measurements.", "r²SCAN": {"program": "VASP, shifted towards our DFT code", "charge": 1, "energy_eV": 2.51}, "HSE06": {"program": "our DFT code", "charge": 1, "energy_eV": 2.61, "by_charge_with_fermi_level_at_valence_band_top_eV": {"+1": -0.69, "−1": 9.25}}, "rev-vdW-DF2": {"program": "VASP, shifted towards our DFT code", "charge": 1, "energy_eV": 2.51}, "agreement": {"on_the_sign": "they agree", "spread_eV": 0.1, "spread_as_percent_of_the_mean_size": 4}}, "explaining_quantities": {"about": "These are for the first supercell, and the charges that came out stable, except those whose energy is only an estimate. Each functional relaxes from the last one's structure, and stops once it's predicted to gain under 8 meV more (16 in r²SCAN, after its first step), so distances may be a few hundredths of an Å off its own minimum, or still the last one's. One k-point can split bonds that should be equal, by as much as 6% for a soft centre in a narrow gap, and so a splitting of that size doesn't show a real distortion. A guest's move off its site may be false too. Orbitals are Kohn–Sham ones at the supercell's one k-point, which misses the band edges, and count from that functional's own valence-band top with no correction for the cell's charge, so they aren't transition levels. The nearest atoms needn't all be bonded.", "host_band_edges_on_r²SCAN's_structure_with_the_mean_potentials_aligned": {"r²SCAN": {"valence_band_top_eV": 0.0, "conduction_band_bottom_eV": 5.63}, "HSE06": {"valence_band_top_eV": -0.72, "conduction_band_bottom_eV": 5.9}}, "host_static_permittivity_in_r²SCAN_principal_values": [5.4, 6.1, 6.5], "r²SCAN": {"moments_and_shares": "within VASP's atomic spheres", "by_charge": {"+1": {"no_atom_moved_in_this_functional": true, "nearest_atoms_Å": {"O": [2.33, 2.44, 2.75], "N": [2.42, 2.42], "Si": [2.9, 2.9]}, "largest_move_of_a_host_atom_Å": 0.04, "the_cell's_moment_μB": 0, "highest_filled_orbital": {"eV": -0.15, "percent_on_the_guest": 39}, "lowest_empty_orbital": {"eV": 4.96, "percent_on_the_guest": 54}}, "-1": {"nearest_atoms_Å": {"O": [2.27, 2.83], "Si": [2.43, 2.43], "N": [2.7, 2.71, 2.81, 2.82]}, "largest_move_of_a_host_atom_Å": 0.95, "the_cell's_moment_μB": 0, "highest_filled_orbital": {"eV": 2.66, "percent_on_the_guest": 40}, "lowest_empty_orbital": {"eV": 5.76, "percent_on_the_guest": 23}}, "-3": {"is_settled": false, "nearest_atoms_Å": {"Si": [2.56, 2.57, 2.87, 2.87], "O": [2.65, 3.04], "N": [2.75, 2.76, 2.81, 2.81, 3.03, 3.04]}, "largest_move_of_a_host_atom_Å": 1.76, "the_cell's_moment_μB": 0, "highest_filled_orbital": {"eV": 3.7, "percent_on_the_guest": 44}, "lowest_empty_orbital": {"eV": 5.8, "percent_on_the_guest": 23}}}}, "HSE06": {"moments_and_shares": "Hirshfeld's and Voronoi's, in our DFT code", "by_charge": {"+1": {"nearest_atoms_Å": {"O": [2.33, 2.44, 2.75], "N": [2.44, 2.44]}, "largest_move_of_a_host_atom_Å": 0.04, "the_cell's_moment_μB": 0, "highest_filled_orbital": {"eV": -0.21, "percent_on_the_guest": 2}, "lowest_empty_orbital": {"eV": 6.01, "percent_on_the_guest": 35}}, "-1": {"nearest_atoms_Å": {"O": [2.26], "Si": [2.44, 2.44], "N": [2.69, 2.7, 2.82, 2.82]}, "largest_move_of_a_host_atom_Å": 0.96, "the_cell's_moment_μB": 0, "highest_filled_orbital": {"eV": 2.86, "percent_on_the_guest": 29}, "lowest_empty_orbital": {"eV": 6.62, "percent_on_the_guest": 14}}, "-3": {"is_settled": false, "nearest_atoms_Å": {"Si": [2.59, 2.59, 2.87, 2.87], "O": [2.64, 3.02], "N": [2.74, 2.74, 2.82, 2.82, 3.02, 3.03]}, "largest_move_of_a_host_atom_Å": 1.75, "the_cell's_moment_μB": 0, "highest_filled_orbital": {"eV": 4.15, "percent_on_the_guest": 29}, "lowest_empty_orbital": {"eV": 6.68, "percent_on_the_guest": 14}}}}, "DD-RSH-CAM": {"moments_and_shares": "Hirshfeld's and Voronoi's, in our DFT code", "by_charge": {"+1": {"nearest_atoms_Å": {"O": [2.36, 2.48, 2.73], "N": [2.47, 2.47, 2.9, 2.9], "Si": [2.91, 2.91]}, "largest_move_of_a_host_atom_Å": 0.05, "the_cell's_moment_μB": 0, "highest_filled_orbital": {"eV": -0.22, "percent_on_the_guest": 0}, "lowest_empty_orbital": {"eV": 7.7, "percent_on_the_guest": 33}}, "0": {"nearest_atoms_Å": {"O": [2.55, 2.63, 2.89], "N": [2.65, 2.65, 2.92, 2.92, 2.99, 2.99], "Si": [2.88, 2.88, 3.04]}, "largest_move_of_a_host_atom_Å": 0.23, "the_cell's_moment_μB": 1, "moment_on_the_guest_μB": 0.43, "highest_filled_orbital": {"eV": 5.07, "percent_on_the_guest": 45}, "lowest_empty_orbital": {"eV": 7.55, "percent_on_the_guest": 37}}, "-1": {"nearest_atoms_Å": {"O": [2.29, 2.84], "Si": [2.46, 2.46], "N": [2.66, 2.66, 2.85, 2.86]}, "largest_move_of_a_host_atom_Å": 0.91, "the_cell's_moment_μB": 0, "highest_filled_orbital": {"eV": 3.44, "percent_on_the_guest": 30}, "lowest_empty_orbital": {"eV": 8.36, "percent_on_the_guest": 12}}, "-3": {"is_settled": false, "nearest_atoms_Å": {"Si": [2.61, 2.62, 2.88, 2.88], "O": [2.65, 3.01], "N": [2.75, 2.75, 2.81, 2.81, 2.98, 2.99]}, "largest_move_of_a_host_atom_Å": 1.76, "the_cell's_moment_μB": 0, "highest_filled_orbital": {"eV": 4.72, "percent_on_the_guest": 29}, "lowest_empty_orbital": {"eV": 8.28, "percent_on_the_guest": 14}}}}}, "structure": {"host": {"relaxed_in": "r²SCAN", "relaxed_by": "our DFT code", "cell": {"a": 8.885, "b": 5.501, "c": 4.856}, "sites": [["Si", "8b", 0.1768, 0.1507, 0], ["O", "4a", 0, 0.2111, 0.0515], ["N", "8b", 0.2182, 0.1241, 0.6551]], "starting_structure": "a measured one from the Crystallography Open Database"}, "defect_in_r²SCAN": {"supercell_vectors_Å": [[8.885, -5.501, 0.0], [-8.885, -5.501, 0.0], [0.0, -5.501, -9.712]], "the_16_nearest_atoms_from_the_guest_by_charge_Å": {"+1": [["O", 0.0, -2.33, 0.16], ["N", -1.92, 1.31, 0.68], ["N", 1.92, 1.31, 0.68], ["O", 0.0, 0.84, -2.29], ["O", 0.0, 0.87, 2.61], ["Si", -2.9, 0.08, -0.08], ["Si", 2.9, 0.08, -0.08], ["N", -2.5, -1.43, 0.68], ["N", 2.5, -1.42, 0.68], ["N", -2.49, -0.06, -1.75], ["N", 2.5, -0.06, -1.75], ["Si", -1.59, 1.19, 2.39], ["Si", 1.59, 1.19, 2.39], ["Si", -1.6, -2.69, -0.08], ["Si", 1.6, -2.69, -0.08], ["O", 0.0, 3.16, 0.18]], "-1": [["O", 0.0, -1.95, -1.16], ["Si", 1.37, 1.61, 1.19], ["Si", -1.37, 1.61, 1.2], ["N", 2.48, -0.92, -0.56], ["N", -2.48, -0.93, -0.56], ["N", -2.04, 1.87, -0.52], ["N", 2.04, 1.87, -0.52], ["O", 0.0, 1.73, 2.24], ["Si", 1.62, -2.2, -1.33], ["Si", -1.62, -2.2, -1.33], ["N", 2.5, 0.44, 1.9], ["N", -2.5, 0.44, 1.9], ["Si", 2.87, 0.61, -1.3], ["Si", -2.88, 0.61, -1.3], ["Si", 2.86, -1.05, 1.13], ["Si", -2.86, -1.05, 1.13]], "-3, not settled": [["Si", -1.13, 2.3, 0.02], ["Si", 1.15, 2.3, -0.01], ["O", 0.0, -1.37, -2.27], ["N", 1.99, -1.72, 0.8], ["N", -1.99, -1.72, 0.81], ["N", 2.46, 1.13, 0.78], ["N", -2.46, 1.12, 0.79], ["Si", 2.84, -0.39, 0.05], ["Si", -2.84, -0.39, 0.05], ["N", -2.52, -0.35, -1.65], ["O", 0.0, -1.34, 2.72], ["N", 2.52, -0.35, -1.66], ["O", -0.02, 2.63, 1.89], ["Si", -1.61, -1.6, -2.4], ["Si", 1.61, -1.6, -2.41], ["Si", 1.59, -1.59, 2.47]]}}}, "notes": {"on all the methods": ["Charges from +3 to −5 were calculated, in a supercell of 80 atoms whose images lie 10.4 Å apart. There, at one mean-value k-point, away from Γ, VASP relaxed 121 defect structures with PBEsol, and then, with r²SCAN, the best at each charge that the defect held. A relaxation stops, often at its first step in the second functional, once it is predicted to gain under 4 meV more in the first or 8 meV in the second (16 after its first step), and that gain is counted. One that runs out of steps may have up to 50 meV left. The size correction (after Kumagai and Oba) uses a static permittivity of 5.4 to 6.5 by axis. Of the structures in PBEsol, 64 began from random places, at charges of +1, 0, −1, −2, −3 and −4, and one of these came to no usable end. Where PBEsol left other forms near the best there, the lowest few were relaxed in r²SCAN too. Last, ten in PBEsol began from the best structure of a nearby charge, which led to a lower state at a charge of −3. That stage, with its finds carried to nearby charges, lowered the first supercell's own state by 0.52 eV at −3. Since the first supercell's size can decide between close structures, one more of them, at a charge of −2, was relaxed in r²SCAN in a larger one too. No clearly lower state came of that.", "Only its likeliest places and some random ones were calculated, so a lower one may have been missed.", "A guest that takes a host atom's site, and leaves that atom between the others, can count as this defect too, but the search often misses such forms. The values aren't compared with those of the two as separate defects, which may cost less.", "Only the nearest neighbours are listed, so longer bonds may be left out.", "Every value leaves out spin–orbit coupling, which in r²SCAN hardly changes the host's gap.", "The host was relaxed with its symmetry kept. On a coarser k-mesh that both codes took, VASP's gap with the supercell's PAW files differs from our DFT code's in HSE06 by +0.005 eV (+0.1%), and in DD-RSH-CAM by +0.015 eV (+0.2%).", "DD-RSH-CAM's share of exact exchange comes from the electronic permittivity in r²SCAN, and wasn't made self-consistent. Fitted to the screening in the random-phase approximation on r²SCAN's bands, its inverse range is 1.41 Å⁻¹.", "The search can still miss a lower structure. In 91 settled defects of a random sample, twelve further random starting structures at each charge that they held lowered the least energy at some Fermi level by over 0.1 eV in 11, in r²SCAN's first supercell. The median of those falls was 0.4 eV (17% of the gap), and the largest 1.9 eV. Counting unstable charges too, 27 of 424 states fell by over 0.1 eV. This record's values include no such further random structures.", "To scale any error here, 0.1 eV is 1.5% of this crystal's gap in HSE06. The tests and other runs of ours that the methods' notes cite mostly used earlier builds of the programs."], "on r²SCAN": ["Aligned by the mean electrostatic potential, HSE06's valence-band top lies 0.72 eV below r²SCAN's, and its conduction-band bottom 0.27 eV above r²SCAN's, whose gap is 5.63 eV with the supercell's settings. Unless it is said below, a deep level stays put while those edges move, so its depth changes by that edge's shift.", "With r²SCAN, VASP also relaxed the states that are stable or nearly so in a larger supercell, of 160 atoms whose images lie 13.2 Å apart, and corrected them likewise. That changed their energies by −0.02 eV at +1, −0.01 eV at 0, +0.04 eV at −1, +0.12 eV at −2 and +0.40 eV at −3. The results include those changes, while the structures and the relaxation that follows a capture are the first cell's. Any other charge takes the change of the nearest one that was repeated. Counting from the valence-band top, the first cell alone gave (+1/−1) at 4.93 eV; (−1/−3) at 6.12 eV. Not all of that is settled. A still larger cell might move (−1/−3) by up to as much again, either way.", "The level (+1/−1) takes more than one electron at once, but there the charge 0 lies 0.02 eV higher, so near that a negative U isn't shown.", "At a charge of +1, it has 3 O at 2.33 to 2.75 Å and 2 N at 2.42 Å. At a charge of −1, it has 1 O at 2.27 Å, 2 Si at 2.43 Å and 3 N at 2.70 to 2.81 Å, and one O atom has moved 1.0 Å away from it. At a charge of −3, it has 4 Si at 2.56 to 2.87 Å, 2 O at 2.65 to 3.04 Å and 6 N at 2.75 to 3.04 Å, and one O atom has moved 1.8 Å away from it.", "At a charge of −1 the defect can capture a hole from the valence-band top, which frees 4.95 eV. The atoms then move, by 14.8 amu^½ Å in mass-weighted distance, and give 1.81 eV to phonons, so the emission peaks at 3.14 eV. Of that relaxation, 0.27 eV is the correction for the cell's size, mostly for the ions' polarisation beyond it. The motion and its forces are only those within the cell. Any error in HSE06's gap passes into these energies. So this capture's relaxation probably includes a step from one well to another, which one pair of parabolas doesn't describe, and no phonon energy, Huang–Rhys factor, barrier or width is given. This capture is at the level (0/−1), 4.95 eV above the valence-band top and 1.67 eV below the conduction-band bottom. That isn't among the levels above, since the state at a charge of 0 misses being stable by 0.02 eV where it comes nearest. In that state, with one unpaired electron and 54% of the atoms' spin on one Ag, it has 3 O at 2.52 to 2.91 Å, 6 N at 2.61 to 3.03 Å and 4 Si at 2.87 to 3.05 Å. This isn't the light of a transition within Ag's own d or f shells, which wasn't calculated. The hole is taken from its band's edge, though by this method it first traps itself in this crystal, by 0.26 eV, which would lower the zero-phonon line by as much. In our tests of an earlier version of this method in GaN, emission peaks were 0.15 to 0.9 eV too low, or 4 to 26% of its gap.", "Where Ag has a partly filled d or f shell, its levels are less sure, since r²SCAN misplaces such a shell.", "A charge more negative than −1 would be unusual for this defect, and isn't counted. Its last electrons may be trapped on the host's atoms beside it. Whether a charge more negative than −1 is stable isn't known, since that turns on an energy that this method can't give.", "These numbers aren't settled, and are only for information. With the Fermi level at the valence-band top, the formation energy came out at 15.44 eV at a charge of −2, 21.72 eV at −3, 29.11 eV at −4 and 36.26 eV at −5. Counted from the valence-band top, the runs put the level (−1/−3) at 6.30 eV.", "With the Fermi level less than 0.80 eV above the valence-band top its energy is below zero, so it would form until it had pushed the Fermi level back.", "HSE06 often makes so wide a gap too narrow, by a few tenths of an eV or, in the widest, by over 2 eV, so levels may lie further from one edge or both than is given, and one just inside the true gap may be missed. The edges' error also passes into the formation energies of charged states, and of those with a shallow or localised carrier.", "The chemical potentials rest on energies at 0 K in r²SCAN, by our DFT code, of the elements, the host and any competing phases, each relaxed within its symmetry and searched for lower magnetic states in small cells. Those phases were picked from lists of known and predicted crystals by earlier calculations and learned potentials' estimates, so one may have been missed. Unmeasured cells that seem to be only the host with a little of the guest weren't counted."], "on HSE06": ["Our DFT code then relaxed the perfect cell and seven of the defect's structures in HSE06, on the same lattice. The perfect cell's atoms hardly moved. The valence-band top and the gap of 6.60 eV are HSE06's by our DFT code for the crystal's own cell, whose atoms were relaxed likewise, but on a k-mesh and with its symmetry kept. That narrowed the gap by 0.02 eV.", "The study in r²SCAN has these doubts. A charge more negative than −1 would be unusual for this defect, and isn't counted. Its last electrons may be trapped on the host's atoms beside it. Whether a charge more negative than −1 is stable isn't known, since that turns on an energy that this method can't give. The hybrid started only from its structures, so a level beside a charge of −3 isn't settled here either.", "At each structure's end our DFT code searched for a lower electronic state, with the net spin free. The atoms were held in that search, so it can miss a state that is lower only once they have moved. For the states that count it found none more than 0.03 eV lower.", "With r²SCAN, VASP also relaxed the states that are stable or nearly so in a larger supercell, of 160 atoms whose images lie 13.2 Å apart, and corrected them likewise. That changed their energies by −0.02 eV at +1, −0.01 eV at 0, +0.04 eV at −1, +0.12 eV at −2 and +0.40 eV at −3. HSE06 wasn't run in that cell, and its energies at those charges are given the same changes. A still larger cell might move a level by up to as much again, either way. Any other charge takes the change of the nearest one that was repeated.", "As the Fermi level rises through the gap, the defect's charge seems to go from +1 to −1, then −3. (+1/−1) lies 4.97 eV above the valence-band top and 1.63 eV below the conduction-band bottom. It takes more than one electron at once, but there the charge 0 lies 0.02 eV higher, so near that a negative U isn't shown. (−1/−3) isn't settled, and came out 6.26 eV above the valence-band top and 0.34 eV below the conduction-band bottom. It takes more than one electron at once, but there the charge −2 lies 0.05 eV higher, so near that a negative U isn't shown.", "Counting from the valence-band top, the study from r²SCAN's energies, in HSE06's gap of 6.62 eV on r²SCAN's structure, has (+1/−1) at 4.96 eV; (−1/−3) at 6.30 eV. Not all of that study's levels are settled.", "At a charge of +1, it has 3 O at 2.33 to 2.75 Å and 2 N at 2.44 Å. At a charge of −1, it has 1 O at 2.26 Å, 2 Si at 2.44 Å and 2 N at 2.69 Å, and one O atom has moved 1.0 Å away from it. At a charge of −3, it has 4 Si at 2.59 to 2.87 Å, 2 O at 2.64 to 3.02 Å and 6 N at 2.74 to 3.03 Å, and one O atom has moved 1.8 Å away from it.", "The defect's own relaxation in HSE06 gained 0.01 eV at +1, 0.01 eV at 0, 0.01 eV at −1, 0.01 eV at −2, 0.01 eV at −3, 0.02 eV at −4 and 0.03 eV at −5.", "The following capture's numbers are only for information, and aren't settled, since one of its two states isn't counted as stable. At a charge of −1 the defect can capture a hole from the valence-band top, which frees 4.95 eV. The atoms then move, by 14.6 amu^½ Å in mass-weighted distance, and give 2.01 eV to phonons, so the emission peaks at 2.94 eV. Of that relaxation, 0.27 eV is the correction for the cell's size, mostly for the ions' polarisation beyond it. The motion and its forces are only those within the cell. Any error in HSE06's gap passes into these energies. So this capture's relaxation probably includes a step from one well to another, which one pair of parabolas doesn't describe, and no phonon energy, Huang–Rhys factor, barrier or width is given. This capture is at the level (0/−1), 4.95 eV above the valence-band top and 1.65 eV below the conduction-band bottom. That isn't among the levels above, since the state at a charge of 0 misses being stable by 0.02 eV where it comes nearest. In that state, with one unpaired electron and 42% of the atoms' spin on one Ag, it has 3 O at 2.53 to 2.91 Å, 6 N at 2.62 to 3.03 Å and 4 Si at 2.87 to 3.05 Å.", "Where Ag has a partly filled d or f shell, its levels are less sure, since its starting structures and spins come from semilocal functionals, and a hybrid too can misplace such a shell.", "HSE06 often makes so wide a gap too narrow, by a few tenths of an eV or, in the widest, by over 2 eV, so levels may lie further from one edge or both than is given, and one just inside the true gap may be missed."], "on DD-RSH-CAM": ["Our DFT code then relaxed the perfect cell and seven of the defect's structures in DD-RSH-CAM, on the same lattice. The perfect cell's atoms moved by up to 0.09 Å, which gained 0.27 eV, and the defect's structures were given the same moves beforehand. The valence-band top and the gap of 8.13 eV are DD-RSH-CAM's by our DFT code for the crystal's own cell, whose atoms were relaxed likewise, but on a k-mesh and with its symmetry kept. That narrowed the gap by 0.09 eV. DD-RSH-CAM's share of exact exchange falls from 100% at short range to 31% at long range, which is the inverse of the crystal's electronic permittivity, and is half way between at 0.3 Å.", "The study in r²SCAN has these doubts. A charge more negative than −1 would be unusual for this defect, and isn't counted. Its last electrons may be trapped on the host's atoms beside it. Whether a charge more negative than −1 is stable isn't known, since that turns on an energy that this method can't give. The hybrid started only from its structures, so a level beside a charge of −3 isn't settled here either.", "At each structure's end our DFT code searched for a lower electronic state, with the net spin free. The atoms were held in that search, so it can miss a state that is lower only once they have moved. For the states that count it found none more than 0.03 eV lower.", "With r²SCAN, VASP also relaxed the states that are stable or nearly so in a larger supercell, of 160 atoms whose images lie 13.2 Å apart, and corrected them likewise. That changed their energies by −0.02 eV at +1, −0.01 eV at 0, +0.04 eV at −1, +0.12 eV at −2 and +0.40 eV at −3. DD-RSH-CAM wasn't run in that cell, and its energies at those charges are given the same changes. A still larger cell might move a level by up to as much again, either way. Any other charge takes the change of the nearest one that was repeated.", "As the Fermi level rises through the gap, the defect's charge seems to go from +1 to 0, then −1, then −3. (+1/0) lies 6.14 eV above the valence-band top and 1.99 eV below the conduction-band bottom. (0/−1) lies 6.39 eV above the valence-band top and 1.74 eV below the conduction-band bottom. (−1/−3) isn't settled, and came out 7.52 eV above the valence-band top and 0.61 eV below the conduction-band bottom. It takes more than one electron at once, but there the charge −2 lies 0.01 eV higher, so near that a negative U isn't shown.", "Counting from the valence-band top, the study from r²SCAN's energies, in HSE06's gap of 6.6 eV, has (+1/−1) at 4.96 eV; (−1/−3) at 6.30 eV. That puts (+1/−1) 1.66 eV and (−1/−3) 0.32 eV below HSE06's conduction-band bottom. Not all of that study's levels are settled.", "At a charge of +1, it has 3 O at 2.36 to 2.73 Å and 4 N at 2.47 to 2.90 Å. At a charge of 0, with one unpaired electron and 43% of the atoms' spin on one Ag, it has 3 O at 2.55 to 2.89 Å, 6 N at 2.65 to 2.99 Å and 4 Si at 2.88 to 3.05 Å. At a charge of −1, it has 1 O at 2.29 Å, 2 Si at 2.46 Å and 2 N at 2.66 Å, and one O atom has moved 0.9 Å away from it. At a charge of −3, it has 4 Si at 2.61 to 2.88 Å, 2 O at 2.65 to 3.01 Å and 6 N at 2.75 to 2.99 Å, and one O atom has moved 1.8 Å away from it.", "At a charge of −5 it can rearrange, but the best such structure that was found misses being stable by 0.75 eV where it comes nearest: it has 6 Si at 2.64 to 2.87 Å, 3 O at 2.81 to 3.19 Å and 6 N at 2.81 to 2.94 Å, and 2 O atoms have moved 1.3 to 1.6 Å off their sites.", "The defect's own relaxation in DD-RSH-CAM gained 0.02 eV at +1, 0.02 eV at 0, 0.05 eV at −1, 0.10 eV at −2, 0.17 eV at −3, 0.16 eV at −4 and 0.20 eV at −5.", "At a charge of 0 the defect can capture a hole from the valence-band top, which frees 6.14 eV. The atoms then move, by 2.2 amu^½ Å in mass-weighted distance, and give 1.07 eV to phonons, so the emission peaks at 5.07 eV. Of that relaxation, 0.30 eV is the correction for the cell's size, mostly for the ions' polarisation beyond it. The motion and its forces are only those within the cell. By the forces that set off that motion, the phonons' mean energy is 72 meV, and so the Huang–Rhys factor is 15. That makes the band 0.65 eV wide at half its height in the cold, and 0.70 eV at 300 K. The two states' parabolas cross 6.0 eV up, which is the classical barrier to capture without light. Any error in DD-RSH-CAM's gap passes into these energies. Stiff modes rule the phonons' mean energy, so the Huang–Rhys factor is a lower bound. This isn't the light of a transition within Ag's own d or f shells, which wasn't calculated. This hybrid's light, as it's calculated here, wasn't checked against measurement.", "Where Ag has a partly filled d or f shell, its levels are less sure, since its starting structures and spins come from semilocal functionals, and a hybrid too can misplace such a shell.", "In our tests on oxides of Zn, Cd or main-group metals, DD-RSH-CAM's gap was usually wider than the measured one, in nine of them by 0.7 eV on average. So this gap may be too wide, and levels may lie nearer one edge or both than is given."]}, "run_times": ["HSE06 single point, with a search for lower states, in our DFT code (80 atoms): 199 s on 8 vCPUs (AMD EPYC).", "HSE06 relaxation, with a search for lower states, in our DFT code, 2 runs (80 to 81 atoms): 94 to 341 s each on 8 vCPUs (AMD EPYC).", "HSE06 band edges of the host in our DFT code (10 atoms): 11 s on 16 vCPUs (AMD EPYC).", "HSE06 relaxation of the host's own cell in our DFT code (10 atoms): 100 s on 8 vCPUs (Intel Xeon).", "HSE06 band edges of the host in our DFT code (10 atoms): 27 s on 8 vCPUs (Intel Xeon).", "HSE06 relaxation, with a search for lower states, in our DFT code, 6 runs (81 atoms): 13 to 33 s each on one H200.", "DD-RSH-CAM single point, with a search for lower states, in our DFT code (80 atoms): 254 s on 8 vCPUs (AMD EPYC).", "DD-RSH-CAM relaxation, with a search for lower states, in our DFT code, 2 runs (80 to 81 atoms): 207 to 1,343 s each on 8 vCPUs (AMD EPYC, Intel Xeon).", "DD-RSH-CAM band edges of the host in our DFT code (10 atoms): 16 s on 16 vCPUs (AMD EPYC).", "DD-RSH-CAM relaxation of the host's own cell in our DFT code (10 atoms): 52 s on 8 vCPUs (AMD EPYC).", "DD-RSH-CAM band edges of the host in our DFT code (10 atoms): 79 s on 8 vCPUs (Intel Xeon).", "DD-RSH-CAM relaxation, with a search for lower states, in our DFT code, 6 runs (81 atoms): 24 to 41 s each on one H200.", "HSE06 single point, with a search for lower states, in our DFT code (81 atoms): 13 s on one H200.", "DD-RSH-CAM single point, with a search for lower states, in our DFT code (81 atoms): 11 s on one H200.", "HSE06 single point of a reference in our DFT code (1 atoms): 16 s on 8 vCPUs (AMD EPYC).", "r²SCAN single point, with a search for lower states, in our DFT code, 4 runs (80 to 81 atoms): 37 to 147 s each on 8 vCPUs (AMD EPYC, Intel Xeon).", "r²SCAN single point of a reference in our DFT code (1 atoms): 4 s on 8 vCPUs (AMD EPYC).", "G₀W₀ of the host in our DFT code (10 atoms): 10 s on 16 vCPUs (AMD EPYC).", "G₀W₀ of a doped supercell in our DFT code, 3 runs (81 atoms): 115 to 334 s each on 16 vCPUs (AMD EPYC, Intel Xeon)."]}